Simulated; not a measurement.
{"material": "amorphous As₃₅Sb₁₇Te₄₈", "family": "chalcogenide glasses", "design": {"Ge": 0, "As": 35, "Sb": 17, "Si": 0, "Ga": 0, "chalcogens": {"Te": 100}}, "nominal_atomic_percent": {"As": 35, "Sb": 17, "Te": 48.0}, "method": "One small cell of this glass, which a learned potential quenched from the melt. r²SCAN-D3 in the DFT code relaxed the atoms without spin, in a cell whose volume the potential had set, and HSE06 was run on the result. A gap lies between a cell's highest filled and lowest empty levels at Γ. The gap without tail states leaves about four orbitals per hundred atoms out of each band. The formation energy is from the elements' crystals, with no correction. The quench is many orders of magnitude faster than any real melt's, and the glass has no hydrogen or pores, so a deposited film may be denser or lighter. This composition may crystallise or unmix when it is really melted. In tests r²SCAN-D3 lowered the potential's resting cells by 20 to 75 meV/atom, so the potential's structures are approximate. No glass with Sb and without Ge was compared with measurements. In such selenides this potential has given Sb four Se at 2.72 Å, where measured Ge–Ga–Sb–Se glasses have three at 2.58 Å, so this network may be its artefact.", "check_against_measurements": "None of these values has been checked against measurements.", "atoms_in_the_cell": {"As": 29, "Sb": 13, "Te": 39}, "shows_crystalline_order": false, "formation_energy_ev_per_atom": 0.076, "r2scan_gap_ev": 0.693, "r2scan_gap_without_tail_states_ev": 1.013, "hse06_gap_ev": 0.974, "hse06_gap_without_tail_states_ev": 1.318, "relaxation": {"converged": true, "steps": 11, "energy_change_ev": -2.006, "largest_force_left_ev_per_angstrom": 0.052}, "structure_from_the_learned_potential": {"cubic_cell_side_angstrom": 13.749, "positions_angstrom": {"As": [[0.727, 5.141, 3.562], [10.017, 7.882, 11.658], [7.465, 1.241, 3.652], [8.484, 0.363, 9.672], [6.25, 8.187, 12.262], [12.252, 4.422, 2.628], [7.863, 3.113, 11.683], [8.082, 0.672, 12.117], [2.083, 1.348, 11.742], [7.243, 4.992, 4.369], [13.344, 7.048, 4.652], [8.85, 2.806, 9.431], [0.986, 2.146, 9.642], [7.039, 3.777, 8.028], [0.281, 8.411, 2.65], [3.076, 9.928, 0.025], [11.163, 7.577, 1.636], [1.049, 6.421, 1.441], [2.131, 9.21, 10.421], [8.106, 6.512, 12.447], [2.344, 8.753, 3.979], [4.017, 9.617, 2.392], [12.559, 5.818, 0.548], [11.134, 6.341, 3.796], [6.179, 0.147, 8.782], [0.677, 2.33, 1.491], [5.672, 0.048, 12.456], [5.052, 4.077, 5.129], [8.415, 11.263, 12.352]], "Sb": [[11.403, 2.09, 4.585], [4.46, 8.181, 9.442], [1.548, 2.859, 5.889], [4.361, 12.115, 3.752], [12.732, 12.966, 6.865], [9.522, 3.426, 1.464], [13.676, 6.513, 7.889], [12.811, 0.483, 0.287], [13.339, 12.043, 11.215], [6.534, 7.404, 5.386], [10.469, 5.924, 9.839], [0.797, 9.324, 8.096], [0.145, 12.021, 1.888]], "Te": [[8.68, 6.572, 1.272], [2.281, 11.843, 10.199], [2.793, 4.701, 7.997], [12.478, 0.748, 9.892], [10.757, 11.113, 13.474], [7.349, 6.269, 8.741], [10.354, 3.507, 12.519], [3.45, 7.215, 6.918], [9.284, 10.038, 6.639], [5.4, 1.464, 5.311], [5.329, 7.309, 2.738], [7.116, 12.197, 6.845], [7.061, 12.547, 2.72], [8.613, 8.969, 4.204], [12.712, 3.418, 6.839], [8.866, 3.94, 6.095], [10.471, 0.659, 1.857], [4.494, 6.59, 13.446], [12.18, 10.318, 9.319], [1.212, 3.546, 12.971], [13.253, 5.989, 10.604], [3.234, 1.645, 1.96], [12.328, 10.367, 5.482], [0.409, 9.813, 13.636], [8.584, 9.573, 10.275], [4.859, 10.724, 6.293], [6.796, 2.495, 1.403], [3.663, 5.831, 10.79], [2.303, 0.83, 7.775], [3.991, 4.362, 2.723], [6.911, 9.946, 0.36], [10.972, 7.396, 7.495], [4.578, 2.122, 11.257], [10.156, 0.081, 6.244], [1.561, 11.109, 4.784], [5.594, 11.985, 10.515], [0.022, 0.478, 4.371], [3.034, 12.527, 0.73], [11.294, 11.016, 2.88]]}}, "structure_relaxed_by_dft": {"cubic_cell_side_angstrom": 13.749, "positions_angstrom": {"As": [[0.598, 5.225, 3.856], [9.999, 7.842, 11.606], [7.577, 1.054, 3.316], [8.78, 0.253, 9.496], [6.204, 8.179, 12.153], [12.268, 4.263, 2.867], [8.046, 3.086, 11.455], [8.197, 0.666, 11.903], [2.245, 1.498, 11.595], [7.213, 5.134, 4.346], [13.014, 7.118, 4.76], [9.171, 2.741, 9.243], [1.054, 2.307, 9.541], [7.261, 3.595, 7.874], [0.084, 8.476, 2.833], [3.05, 10.071, 0.083], [11.051, 7.338, 1.541], [0.974, 6.454, 1.667], [2.109, 9.202, 10.562], [8.046, 6.533, 12.434], [2.132, 8.778, 4.206], [3.703, 9.684, 2.547], [12.614, 5.518, 0.716], [10.925, 6.207, 3.775], [6.527, 13.739, 8.52], [0.795, 2.53, 1.45], [5.799, 0.037, 12.183], [5.114, 4.051, 5.081], [8.392, 11.294, 12.57]], "Sb": [[11.418, 1.818, 4.63], [4.354, 8.163, 9.395], [1.652, 2.807, 5.747], [4.184, 12.39, 3.359], [12.796, 12.974, 7.484], [9.609, 3.385, 1.428], [13.629, 6.674, 7.965], [13.032, 0.565, 0.245], [13.422, 12.104, 11.528], [6.473, 7.336, 5.799], [10.301, 5.896, 9.785], [0.828, 9.386, 8.258], [0.06, 12.044, 1.902]], "Te": [[8.551, 6.535, 1.254], [2.361, 11.867, 10.578], [3.132, 4.182, 7.907], [12.594, 0.844, 10.092], [10.701, 10.488, 13.565], [7.209, 6.243, 8.468], [10.406, 3.65, 12.49], [3.302, 6.876, 7.017], [9.146, 9.827, 7.08], [5.607, 1.471, 5.051], [5.232, 7.569, 2.711], [7.171, 12.071, 6.518], [6.961, 12.328, 2.654], [8.644, 8.836, 4.573], [12.81, 3.601, 6.56], [8.895, 3.884, 5.876], [10.618, 0.652, 1.709], [4.332, 6.776, 13.374], [12.212, 10.662, 9.291], [1.353, 3.623, 12.874], [13.066, 5.799, 10.574], [3.211, 1.88, 2.328], [12.47, 10.646, 5.496], [0.336, 9.838, 13.634], [8.504, 9.704, 10.444], [4.541, 11.087, 6.364], [6.918, 2.455, 1.185], [3.435, 5.919, 10.845], [2.406, 0.889, 7.806], [3.959, 4.685, 2.759], [6.539, 10.01, 0.237], [10.849, 7.238, 7.385], [4.74, 2.123, 11.001], [10.255, 0.021, 6.56], [1.475, 11.172, 5.077], [5.794, 11.947, 10.25], [0.11, 0.526, 4.251], [3.021, 12.639, 0.631], [11.193, 10.967, 2.642]]}}, "run_times": ["a learned potential's quench at 0.5 K/ps in LAMMPS, 4 melts to a run, 4 runs (400 atoms): 6,191 to 6,491 s each on 4 vCPUs (AMD EPYC).", "a learned potential's quench of 6 small cells in LAMMPS (81 atoms): 261 s on 4 vCPUs (AMD EPYC).", "r²SCAN-D3 relaxation, 6 runs (80 to 81 atoms): 163 to 641 s each on 16 vCPUs (AMD EPYC).", "r²SCAN-D3 single point, 6 runs (80 to 81 atoms): 9 to 19 s each on 16 vCPUs (AMD EPYC, Intel Xeon).", "HSE06 single point, 6 runs (80 to 81 atoms): 25 to 57 s each on 16 vCPUs (AMD EPYC)."]}